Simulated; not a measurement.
{"material": "amorphous SiO₂/largely crystalline HfO₂ with an oxide layer of 75% Zr and 25% Ca", "family": "dipole layers between amorphous silica and largely crystalline hafnia", "design": {"dopant": "Zr", "codopant": "Ca", "share": 25}, "added_cations_1e14_per_cm2": {"Ca": 1.81, "Zr": 5.44}, "method": "Learned potentials made this structure. NEP89 quenched the two films, and PET-MAD relaxed them, and then, with every mass set to 25 u, melted the middle of the stack at 5000 K, held it at 3200 K for 4.5 ps, cooled it to 1400 K in 9 ps and then to 100 K, and relaxed it. r²SCAN at 500 eV (PAW, Γ point, dipole correction) then relaxed it for up to 12 steps, towards 0.12 eV/Å. Atoms tagged 0 stayed where the potentials put them, and those tagged 2 moved as one body. The undoped stacks' and crystalline oxides' values were calculated beforehand in the DFT code, with the same PAW files. A threshold shift is the vacuum step of a blank, which is the same stack with a layer of HfO₂, less this stack's.", "check_against_measurements": "This method missed its check: for six elements, differences between mean shifts were 0.32 V off, where 0.25 was allowed and predicting no change gives 0.44. That supports a large change's direction, and not its size. The other quantities are unchecked. No measured shift was compared for Ca. No measured shift was compared for Zr.", "limits": "There is no silicon channel, gate metal or fixed charge, and the layer was put at the interface by hand. The potentials have no explicit long-range electrostatics. PET-MAD's energies favour large dipoles more than r²SCAN's do, so it probably exaggerates differences between layers. The slab's free faces can set its gap. The melt's height is fixed by an assumed volume for each oxide, which the added thickness mostly repeats.", "note": "This is one small glass. Its step scatters from glass to glass by 0.6 to 1.2 V, depending on the layer, so only the mean of many is a prediction. A state's shares are as the DFT code divides it among the atoms, and another division would give other shares.", "zero_of_the_shifts": "The blank only adds HfO₂ to HfO₂, which should shift nothing, yet its vacuum step lies 0.26 ± 0.05 V from that of the stack with no layer, for an unknown cause. So the zero of these shifts is unsure by about that much, and those from the blank were mostly more negative than the measured ones.", "threshold_shift_of_all_cells_V": {"mean": -0.308, "standard_error": 0.065, "cells": 126, "mean_from_the_stack_with_no_layer": -0.053}, "r2SCAN": {"vacuum_step_hafnia_less_silica_eV": -0.05, "slab_gap_eV": 3.75, "highest_filled_state_shares": {"Si": 0.0, "O": 0.95, "Hf": 0.04, "Ca": 0.01, "Zr": 0.0}, "lowest_empty_state_shares": {"Si": 0.03, "O": 0.35, "Hf": 0.01, "Ca": 0.0, "Zr": 0.6}, "threshold_shift_V": -1.346, "largest_force_left_eV_per_angstrom": 0.103, "dopants": {"Ca": {"effective_coordination_number": 5.15, "oxygen_bond_angstrom": 2.315, "share_of_its_oxygens_on_Si": 0.27, "share_of_its_oxygens_on_Hf": 0.55}, "Zr": {"effective_coordination_number": 4.81, "oxygen_bond_angstrom": 2.053, "share_of_its_oxygens_on_Si": 0.48, "share_of_its_oxygens_on_Hf": 0.35}}, "Si_O_Si_bridges": 41, "oxygens_on_one_Si": 14, "O_O_bonds": 0}, "structure_from_the_learned_potentials": {"cell_angstrom": [10.5, 10.5, 29.0], "elements": "Si O O Si O O O O O O O O O O Si O O O O Si O Si O Si O O O Si O O Si O Si Si O O O O O Si O O Si Si Si Si Si O O O O O O Si Si O O O Si Si Si Si O O O O O O Si Si O O O O Hf O O Hf Hf O O Hf O O O O O Hf Hf O O Hf Hf O O Hf O O O O O Hf O O O Hf Hf Hf O O Hf O O O Hf O O O O O O O O Hf O Hf Hf Hf Hf O O O O O O O O Hf Hf Hf Hf O O O Ca O Zr Zr O O Zr Zr Zr O O O O O Ca O O O O O Zr O", "tags": "1001111100110100100000001010110110011001000101000001100100111100111110012212212222211111122211212111212122211212122211221122112121112212122211111111111111111111111111", "positions_angstrom": [[5.563, 5.031, 9.862], [6.033, 1.217, 6.296], [3.886, 8.082, 8.612], [3.832, 7.962, 13.929], [8.825, 1.349, 17.588], [0.157, 9.28, 11.991], [10.371, 0.003, 9.764], [6.988, 4.33, 10.254], [4.447, 2.524, 8.023], [1.002, 2.716, 5.259], [7.179, 10.314, 15.865], [5.667, 1.472, 10.857], [8.086, 0.843, 7.982], [1.389, 8.116, 9.737], [3.244, 1.565, 8.552], [6.092, 9.52, 7.828], [10.174, 6.569, 12.287], [9.304, 9.105, 8.031], [6.905, 5.936, 6.025], [1.547, 9.244, 5.863], [5.449, 5.414, 8.275], [9.769, 4.477, 8.492], [0.288, 3.91, 7.392], [2.596, 6.413, 5.986], [7.334, 0.191, 12.722], [10.462, 9.365, 5.584], [7.825, 10.205, 10.218], [6.982, 0.121, 6.998], [3.18, 5.862, 17.696], [4.558, 3.935, 10.552], [2.14, 1.703, 5.874], [9.071, 4.363, 11.706], [4.821, 2.708, 11.621], [4.805, 9.402, 8.799], [7.857, 9.764, 5.93], [9.052, 3.22, 9.213], [2.311, 10.254, 10.865], [8.753, 5.523, 7.802], [1.642, 5.239, 5.388], [7.529, 1.215, 16.571], [5.622, 3.816, 6.123], [9.032, 7.354, 5.967], [8.516, 5.862, 6.238], [7.056, 0.735, 11.221], [4.952, 2.414, 6.472], [2.268, 1.33, 11.247], [9.152, 8.893, 6.396], [4.192, 6.049, 5.967], [2.104, 0.169, 5.322], [2.278, 7.878, 5.281], [9.487, 4.816, 5.377], [2.576, 2.108, 9.876], [0.839, 1.603, 11.918], [5.515, 5.344, 6.639], [2.284, 7.912, 8.363], [5.295, 9.169, 10.35], [2.138, 6.531, 7.541], [2.01, 1.713, 7.51], [8.928, 10.34, 9.005], [0.915, 9.45, 10.567], [0.01, 5.214, 11.435], [8.289, 3.466, 10.608], [3.814, 0.082, 8.39], [1.738, 9.137, 7.467], [0.002, 5.265, 9.775], [8.168, 1.99, 11.291], [5.54, 6.445, 10.634], [6.703, 8.035, 12.311], [5.385, 7.888, 11.398], [0.465, 4.179, 5.802], [3.65, 2.209, 5.524], [5.618, 3.171, 12.915], [7.293, 10.165, 23.674], [2.046, 3.154, 23.692], [7.66, 8.445, 19.477], [2.046, 10.158, 23.68], [4.489, 6.65, 23.741], [2.062, 8.232, 19.664], [5.918, 3.154, 22.2], [9.733, 3.157, 23.738], [7.293, 3.161, 23.668], [0.673, 10.159, 22.208], [9.735, 6.661, 23.732], [3.282, 3.442, 19.292], [9.386, 9.826, 14.103], [4.036, 10.398, 16.393], [0.842, 1.564, 18.148], [4.936, 3.032, 18.282], [7.493, 4.916, 19.509], [2.045, 6.661, 23.69], [4.489, 3.148, 23.736], [0.675, 3.16, 22.217], [2.078, 5.089, 19.494], [8.788, 8.763, 17.806], [10.058, 4.908, 21.922], [5.033, 10.053, 18.024], [2.082, 8.406, 21.728], [1.245, 10.183, 19.956], [6.215, 10.188, 19.952], [0.865, 8.3, 18.122], [7.33, 8.408, 21.723], [10.321, 10.035, 18.087], [10.056, 8.41, 21.916], [0.853, 6.613, 20.13], [2.085, 4.911, 21.735], [8.588, 8.409, 23.305], [3.337, 1.401, 23.313], [7.616, 1.313, 19.666], [3.411, 6.585, 20.062], [7.331, 4.916, 21.719], [2.162, 1.616, 19.613], [4.488, 10.151, 23.738], [8.862, 10.254, 19.81], [9.734, 10.159, 23.731], [8.584, 1.409, 23.302], [7.328, 1.409, 21.716], [6.37, 1.367, 17.816], [6.147, 8.276, 18.029], [10.057, 1.412, 21.918], [4.802, 1.402, 21.917], [3.941, 1.097, 18.855], [8.604, 4.58, 17.812], [4.807, 4.905, 21.925], [3.337, 8.4, 23.314], [6.165, 3.007, 19.998], [4.814, 6.781, 18.636], [8.585, 4.908, 23.305], [2.351, 10.412, 15.424], [5.919, 10.154, 22.206], [0.882, 3.294, 20.062], [8.716, 3.059, 19.823], [8.453, 7.55, 14.319], [2.081, 1.413, 21.728], [4.805, 8.402, 21.923], [8.551, 6.641, 19.504], [7.295, 6.66, 23.684], [4.686, 3.322, 16.342], [0.676, 6.659, 22.213], [5.924, 6.655, 22.21], [3.34, 4.902, 23.318], [5.979, 3.579, 14.865], [3.459, 6.592, 14.715], [0.641, 10.173, 16.268], [0.546, 6.99, 15.421], [7.686, 6.009, 12.857], [2.467, 8.893, 14.106], [9.578, 0.7, 12.742], [10.341, 7.988, 13.821], [5.208, 8.654, 14.466], [6.701, 5.262, 14.606], [7.161, 9.109, 14.191], [2.099, 5.82, 15.978], [1.143, 3.005, 13.674], [7.431, 2.432, 15.55], [0.797, 4.868, 17.864], [3.716, 8.678, 18.63], [9.841, 2.21, 13.904], [1.191, 4.399, 12.125], [9.723, 6.69, 17.55], [5.795, 4.952, 18.308], [4.045, 7.777, 12.307], [2.202, 1.52, 14.401], [3.446, 1.999, 12.154], [6.153, 6.699, 20.138], [10.049, 3.255, 18.314], [1.55, 4.169, 15.185]]}, "structure_after_r2SCAN": {"cell_angstrom": [10.5, 10.5, 29.0], "elements": "Si O O Si O O O O O O O O O O Si O O O O Si O Si O Si O O O Si O O Si O Si Si O O O O O Si O O Si Si Si Si Si O O O O O O Si Si O O O Si Si Si Si O O O O O O Si Si O O O O Hf O O Hf Hf O O Hf O O O O O Hf Hf O O Hf Hf O O Hf O O O O O Hf O O O Hf Hf Hf O O Hf O O O Hf O O O O O O O O Hf O Hf Hf Hf Hf O O O O O O O O Hf Hf Hf Hf O O O Ca O Zr Zr O O Zr Zr Zr O O O O O Ca O O O O O Zr O", "tags": "1001111100110100100000001010110110011001000101000001100100111100111110012212212222211111122211212111212122211212122211221122112121112212122211111111111111111111111111", "positions_angstrom": [[5.581, 5.058, 9.86], [6.033, 1.217, 6.296], [3.886, 8.082, 8.612], [3.856, 8.03, 13.889], [8.863, 1.733, 17.345], [0.146, 9.297, 11.944], [10.397, 0.026, 9.724], [6.998, 4.33, 10.217], [4.447, 2.524, 8.023], [1.002, 2.716, 5.259], [7.2, 10.661, 15.686], [5.714, 1.509, 10.719], [8.086, 0.843, 7.982], [1.388, 8.115, 9.729], [3.244, 1.565, 8.552], [6.092, 9.52, 7.828], [10.13, 6.602, 12.225], [9.304, 9.105, 8.031], [6.905, 5.936, 6.025], [1.547, 9.244, 5.863], [5.449, 5.414, 8.275], [9.769, 4.477, 8.492], [0.288, 3.91, 7.392], [2.596, 6.413, 5.986], [7.286, 0.234, 12.693], [10.462, 9.365, 5.584], [7.864, 10.205, 10.218], [6.982, 0.121, 6.998], [3.243, 6.19, 17.541], [4.547, 3.97, 10.498], [2.14, 1.703, 5.874], [9.079, 4.365, 11.688], [4.855, 2.711, 11.523], [4.805, 9.402, 8.799], [7.857, 9.764, 5.93], [9.061, 3.215, 9.202], [2.315, 10.263, 10.847], [8.753, 5.523, 7.802], [1.642, 5.239, 5.388], [7.538, 1.583, 16.373], [5.622, 3.816, 6.123], [9.032, 7.354, 5.967], [8.516, 5.862, 6.238], [7.055, 0.745, 11.187], [4.952, 2.414, 6.472], [2.277, 1.34, 11.238], [9.152, 8.893, 6.396], [4.192, 6.049, 5.967], [2.104, 0.169, 5.322], [2.278, 7.878, 5.281], [9.487, 4.816, 5.377], [2.536, 2.119, 9.852], [0.851, 1.626, 11.914], [5.515, 5.344, 6.639], [2.284, 7.912, 8.363], [5.327, 9.196, 10.331], [2.138, 6.531, 7.541], [2.01, 1.713, 7.51], [8.945, 10.349, 8.997], [0.924, 9.466, 10.541], [-0.003, 5.247, 11.404], [8.292, 3.472, 10.594], [3.814, 0.082, 8.39], [1.738, 9.137, 7.467], [-0.004, 5.283, 9.749], [8.179, 1.994, 11.258], [5.617, 6.476, 10.633], [6.751, 8.123, 12.291], [5.439, 7.929, 11.39], [0.465, 4.179, 5.802], [3.65, 2.209, 5.524], [5.662, 3.201, 12.793], [7.349, 10.566, 23.475], [2.101, 3.555, 23.492], [7.708, 8.831, 19.283], [2.101, 10.56, 23.48], [4.545, 7.052, 23.541], [2.132, 8.631, 19.472], [5.974, 3.556, 22.0], [9.789, 3.559, 23.538], [7.349, 3.563, 23.468], [0.728, 10.561, 22.008], [9.79, 7.063, 23.532], [3.346, 3.817, 19.184], [9.368, 9.86, 14.043], [4.111, 10.76, 16.2], [0.892, 1.941, 17.948], [4.955, 3.411, 18.133], [7.548, 5.298, 19.308], [2.101, 7.063, 23.49], [4.545, 3.55, 23.536], [0.731, 3.562, 22.017], [2.155, 5.477, 19.35], [8.861, 9.13, 17.618], [10.114, 5.31, 21.723], [5.088, 10.43, 17.851], [2.137, 8.808, 21.528], [1.291, 10.577, 19.76], [6.264, 10.577, 19.754], [0.954, 8.716, 17.922], [7.386, 8.81, 21.523], [10.383, 10.422, 17.895], [10.112, 8.812, 21.717], [0.913, 7.012, 19.911], [2.14, 5.313, 21.535], [8.644, 8.811, 23.105], [3.393, 1.803, 23.113], [7.665, 1.703, 19.477], [3.482, 6.984, 19.871], [7.387, 5.318, 21.519], [2.203, 2.004, 19.426], [4.544, 10.553, 23.539], [8.913, 10.656, 19.598], [9.79, 10.561, 23.531], [8.64, 1.81, 23.102], [7.384, 1.811, 21.517], [6.406, 1.749, 17.633], [6.213, 8.661, 17.818], [10.113, 1.814, 21.718], [4.857, 1.804, 21.717], [3.974, 1.477, 18.662], [8.689, 4.988, 17.636], [4.863, 5.307, 21.726], [3.393, 8.802, 23.114], [6.223, 3.404, 19.805], [4.878, 7.158, 18.428], [8.641, 5.31, 23.105], [2.43, 10.642, 15.256], [5.975, 10.556, 22.006], [0.922, 3.68, 19.859], [8.772, 3.431, 19.611], [8.447, 7.597, 14.312], [2.137, 1.815, 21.529], [4.861, 8.804, 21.723], [8.596, 7.033, 19.346], [7.35, 7.062, 23.484], [4.508, 3.692, 16.21], [0.731, 7.061, 22.014], [5.98, 7.057, 22.011], [3.396, 5.304, 23.119], [5.796, 3.83, 14.714], [3.418, 6.635, 14.577], [0.698, 10.538, 16.063], [0.622, 7.155, 15.339], [7.694, 6.1, 12.787], [2.564, 9.046, 14.039], [9.56, 0.718, 12.683], [10.311, 8.036, 13.762], [5.233, 8.68, 14.486], [6.404, 5.537, 14.374], [7.156, 9.191, 14.216], [2.099, 5.886, 15.908], [1.02, 3.104, 13.658], [7.342, 2.825, 15.391], [0.889, 5.222, 17.698], [3.78, 9.05, 18.424], [9.756, 2.201, 13.862], [1.195, 4.45, 12.084], [9.846, 7.071, 17.471], [5.861, 5.316, 18.095], [4.093, 7.84, 12.27], [2.3, 1.769, 14.251], [3.542, 1.924, 12.056], [6.202, 7.093, 19.926], [10.103, 3.62, 18.108], [1.29, 4.265, 15.179]]}, "run_times": ["melt and quench of 2 cells with the learned potential PET-MAD, 64 runs (166 atoms): 1,982 to 6,646 s each on 4 vCPUs (AMD EPYC, Intel Xeon).", "r²SCAN relaxation, 126 runs (166 atoms): 110 to 870 s each on 16 vCPUs (AMD EPYC, Intel Xeon).", "HSE06 single point, 4 runs (166 atoms): 451 to 991 s each on 16 vCPUs (AMD EPYC, Intel Xeon)."]}